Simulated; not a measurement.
{"reaction": "MoHCl3(NCMe)2 → MoCl2(NCMe)2 + HCl", "what": "Reductive elimination of H–Cl from bis(acetonitrile)trichlorohydridomolybdenum, in the gas", "ligands": {"NCMe": "acetonitrile"}, "about": "Each species is calculated as one uncharged molecule in vacuum, in its lowest form found, whatever its form in a real solid, liquid or vapour. Molecules are chosen to fill series, and some have never been made.", "series": ["Reductive elimination of H–Cl from MoHCl3Z2 (Z neutral), in the gas"], "method": {"program": "The DFT code, in Gaussian basis sets, with all electrons and scalar relativity (X2C).", "structures": "Shapes, conformers and spins were searched with the learned potential OrbMol-v2. The lowest few of each spin were then relaxed in PBE0-D3(BJ), which also gave the harmonic vibrations. That used x2c-TZVPPall on C and H, and the energies' basis on other atoms.", "energies": "Single points on those structures, each with a search for lower electronic states, in x2c-TZVPPall (quadruple zeta from K on) with added diffuse functions, and with no counterpoise correction. Open shells are unrestricted, and so is a singlet where that lowers it. Each species has the spin that is lowest in ωB97M-V, which is the main method. ωB97M(2) is a double hybrid. Its second-order term can fail badly for a partly filled d shell, above all in the first row.", "CCSD(T)": "On restricted Hartree–Fock orbitals, in x2c-TZVPPall, plus MP2's change on going to x2c-QZVPPall with added diffuse functions. Hf to Hg instead have cc-pwCVTZ-PP and cc-pwCVQZ-PP, with core potentials. The valence is correlated, with any shells just under it, and the rest is frozen. It isn't extrapolated to a complete basis.", "thermal_terms": "An ideal gas at 1 bar, of rigid rotors with PBE0-D3(BJ)'s unscaled harmonic vibrations. The entropy of modes under about 100 cm⁻¹ is damped by Grimme's formula. Only one conformer counts, so entropies and free energies of floppy molecules are rough. All the methods share these terms, and the spin–orbit shift.", "charges_and_bond_orders": "Intrinsic charges and spin populations come from the DFT code's own form of intrinsic atomic orbitals, and bond orders are Wiberg–Mayer indices in similar orbitals.", "spin_orbit_coupling": "Its shift is that of self-consistent two-component PBE0, in a triple-zeta basis with spin–orbit core potentials on heavy atoms. A light degenerate radical has its first-order lowering instead, and a free F, Cl or Br atom has its hydride's shift plus that lowering (an atom's from the DFT code's built-in PBE atom)."}, "check_against_measurements": "This reaction counts as unchecked, as the check had too few cases like it. On 16 measured enthalpies of reductive elimination (of H2, CH4, SiH4 or a halogen, mostly from groups 13 and 14), ωB97M-V is off by a mean of 11 kJ/mol (3.7%), and passes the marks that were set beforehand.", "check_of_the_search": "Of 139 random reactions that were searched again, with 2.5 times the effort and other random starts, 0 of 263 species and 2 of 32 saddles came out over 4 kJ/mol lower. The largest fall in a barrier was 41 kJ/mol (13%). The reaction enthalpies moved by a mean of 0.1 kJ/mol (0.04%). That leaves out 1 whose repeat hadn't ended.", "products_less_reactants": {"enthalpy_at_298_K_kJ_per_mol": {"ωB97M-V": 81.3, "PBE0-D3(BJ)": 84.1, "ωB97M(2)": 94.0, "CCSD(T)": 87.7}, "its_parts_kJ_per_mol": {"ωB97M-V electronic energy": 84.5, "spin–orbit shift": -0.1, "PBE0-D3(BJ) zero-point energy": -7.3, "heating to 298 K": 4.3}, "PBE0-D3(BJ)_entropy_at_298_K_J_per_mol_K": 157, "ωB97M-V_Gibbs_energy_at_1_bar_kJ_per_mol": {"298 K": 34, "500 K": 2, "700 K": -29}, "D3(BJ)_dispersion's_part_of_PBE0's_value_kJ_per_mol": 14.7}, "barrier": {"path": "One step, in the reactant's spin, in which a hydrogen moves from the centre to the ligand, which leaves. No other mechanism was searched, and one may be faster. No saddle in the product's spin was searched, nor the crossing to it, so the real rate may be higher or lower by powers of ten.", "search": "It's the lowest found in 48 tries with the learned potential OrbMol-v2, refined in PBE0-D3(BJ). It was followed downhill to both sides in PBE0-D3(BJ) too.", "check_against_measurements": "This reaction counts as unchecked, as the check had too few cases like it. A check on 9 measured activation energies (of β-hydride elimination from alkyls of B, Al and Ga, and of the decay of SiH4, Si2H6 and GeH4) missed its marks, as only 5 gave a saddle in PBE0. With ωB97M-V added for such saddles, 9 of the same cases give one, and ωB97M-V is off by a mean of 10 kJ/mol (6.3%), and most on Si2H6, whose saddle lies under its products. Its changes between like molecules are 83% off, and too few are clear for a verdict.", "notes": ["The saddle is a triplet, and leads to products of that spin or to their complex. Reaching the quintet product needs a change of spin, and a saddle in that spin may lie lower."], "from_the_separate_reactants_to_the_saddle_without_tunnelling": {"enthalpy_at_298_K_kJ_per_mol": {"ωB97M-V": 143.2, "PBE0-D3(BJ)": 126.4, "r²SCAN-D4": 129.6, "ωB97M(2)": 147.4, "CCSD(T)": 149.4}, "agreement": "The 5 values agree on its sign. They span 23 kJ/mol, or 16% of ωB97M-V's.", "its_parts_kJ_per_mol": {"ωB97M-V electronic energy": 151.3, "spin–orbit shift": -0.3, "PBE0-D3(BJ) zero-point energy": -7.8, "heating to 298 K": 0.1}, "PBE0-D3(BJ)_entropy_at_298_K_J_per_mol_K": 21, "ωB97M-V_Gibbs_energy_at_1_bar_kJ_per_mol": {"298 K": 137, "500 K": 134, "700 K": 132}, "D3(BJ)_dispersion's_part_of_PBE0's_value_kJ_per_mol": 4.0}, "saddle_in_PBE0-D3(BJ)": {"imaginary_wavenumber_cm⁻¹": 55, "breaking": [{"bond": "Mo–H", "length_Å": 2.016, "order": 0.28}, {"bond": "Mo–Cl", "length_Å": 3.307, "order": 0.19}], "forming": [{"bond": "Cl–H", "length_Å": 1.41, "order": 0.66}], "moving_hydrogen's_intrinsic_charge_e": 0.11, "centre's_intrinsic_charge_e": 0.85, "atoms_Å": "Mo 0.000 0.000 0.000; H -0.068 2.011 -0.122; Cl -2.076 -0.952 0.253; Cl 0.128 3.187 -0.873; Cl 2.213 -0.539 0.307; C 0.235 -1.436 -4.448; C 0.156 -1.025 -3.069; N 0.095 -0.698 -1.970; H -0.548 -2.164 -4.663; H 1.207 -1.891 -4.640; H 0.110 -0.572 -5.103; C -0.193 1.657 4.360; C -0.140 1.134 3.017; N -0.098 0.738 1.940; H -0.052 2.739 4.349; H 0.588 1.200 4.968; H -1.164 1.429 4.803"}}, "rates": {"method": "Transition-state theory for this one path, with no tunnelling or recrossing. It's capped where the step or its reverse would outrun the collisions of hard spheres 5 Å across. No saddle in the product's spin was searched, nor the crossing to it, so the real rate may be higher or lower by powers of ten. It's the forward rate alone, in the high-pressure limit, so a small molecule at a reactor's pressure can be far slower, and a surface far faster. The rates aren't checked against measurements, and an error of 10 kJ/mol changes one 8-fold at 300 °C. The methods share their entropies, whose error can be tenfold too, and isn't in the spread.", "200 °C": {"log10_of_the_rate_per_s": {"ωB97M-V": -1.9, "PBE0-D3(BJ)": 0.0, "r²SCAN-D4": -0.4, "ωB97M(2)": -2.3, "CCSD(T)": -2.5}, "spread_across_methods_in_powers_of_ten": 2.5, "in_ωB97M-V": {"set_by": "the saddle", "ΔH_kJ_per_mol": 142, "log10_of_the_prefactor_of_exp(−ΔH/RT)_per_s": 13.9}}, "300 °C": {"log10_of_the_rate_per_s": {"ωB97M-V": 0.9, "PBE0-D3(BJ)": 2.5, "r²SCAN-D4": 2.2, "ωB97M(2)": 0.5, "CCSD(T)": 0.4}, "spread_across_methods_in_powers_of_ten": 2.1, "in_ωB97M-V": {"set_by": "the saddle", "ΔH_kJ_per_mol": 142, "log10_of_the_prefactor_of_exp(−ΔH/RT)_per_s": 13.8}}, "400 °C": {"log10_of_the_rate_per_s": {"ωB97M-V": 2.9, "PBE0-D3(BJ)": 4.2, "r²SCAN-D4": 3.9, "ωB97M(2)": 2.5, "CCSD(T)": 2.4}, "spread_across_methods_in_powers_of_ten": 1.8, "in_ωB97M-V": {"set_by": "the saddle", "ΔH_kJ_per_mol": 141, "log10_of_the_prefactor_of_exp(−ΔH/RT)_per_s": 13.8}}}, "species": [{"species": "MoHCl3(NCMe)2", "name": "bis(acetonitrile)trichlorohydridomolybdenum", "formula": "C4H7Cl3MoN2", "spin": "triplet", "⟨S²⟩_in_ωB97M-V": 2.015, "spins_tried": ["singlet", "triplet"], "electronic_energies_of_other_low_spins_over_this_one_kJ_per_mol": {"broken-symmetry singlet (a mixture of spins, with ⟨S²⟩ = 0.97 in ωB97M-V)": {"ωB97M-V": 32.9, "PBE0-D3(BJ)": 32.9, "r²SCAN-D4": 34.3, "ωB97M(2)": 30.9}}, "starts_relaxed": {"by the learned potential": 66, "by DFT, until clearly higher": 6}, "in_PBE0-D3(BJ)": {"bonds_to_the_centre": [{"ligand": "H", "count": 1, "distances_Å": {"Mo–H": 1.68}, "bond_order": 0.8, "relaxed_force_constant_N_per_m": 209, "ligand's_intrinsic_charge_e": -0.15}, {"ligand": "Cl", "count": 2, "distances_Å": {"Mo–Cl": 2.304}, "bond_order": 0.82, "relaxed_force_constant_N_per_m": 195, "ligand's_intrinsic_charge_e": -0.42}, {"ligand": "Cl", "count": 1, "distances_Å": {"Mo–Cl": 2.337}, "bond_order": 0.79, "relaxed_force_constant_N_per_m": 186, "ligand's_intrinsic_charge_e": -0.42}, {"ligand": "NCMe", "count": 2, "distances_Å": {"Mo–N": 2.167}, "bond_order": 0.38, "relaxed_force_constant_N_per_m": 108, "ligand's_intrinsic_charge_e": 0.16}], "angles_degrees": {"Cl–Mo–Cl": [92, 109], "Cl–Mo–H": [100, 138], "Cl–Mo–N": [80, 81, 84, 171], "H–Mo–N": [72], "N–Mo–N": [98]}, "centre's_charge_e": {"intrinsic": 1.08, "Bader": 1.9}, "centre's_intrinsic_spin_population": 1.8, "dipole_moment_D": 10.88, "highest_filled_level_eV": -5.81, "orbital_gap_eV": 3.49, "zero_point_energy_kJ_per_mol": 277.3, "entropy_at_298_K_J_per_mol_K": 543, "strongest_harmonic_infrared_bands_[cm⁻¹,km/mol]": [[353, 144], [382, 82], [668, 32], [1458, 50], [1913, 126]], "atoms_Å": "Mo 0.000 0.000 0.000; H -0.087 0.244 -1.660; Cl 2.273 0.197 0.319; Cl -0.363 2.150 0.744; Cl -0.861 -1.501 1.571; C -4.615 0.388 -1.023; C -3.208 0.198 -0.770; N -2.094 0.062 -0.554; H -4.818 0.320 -2.092; H -5.191 -0.374 -0.497; H -4.915 1.373 -0.664; C 1.401 -4.072 -1.989; C 0.895 -2.842 -1.430; N 0.511 -1.866 -0.974; H 1.095 -4.165 -3.032; H 2.490 -4.071 -1.935; H 1.016 -4.920 -1.423"}}, {"species": "MoCl2(NCMe)2", "name": "bis(acetonitrile)dichloromolybdenum", "formula": "C4H6Cl2MoN2", "spin": "quintet", "⟨S²⟩_in_ωB97M-V": 6.014, "spins_tried": ["singlet", "triplet", "quintet"], "electronic_energies_of_other_low_spins_over_this_one_kJ_per_mol": {"triplet": {"ωB97M-V": 76.7, "PBE0-D3(BJ)": 56.0, "r²SCAN-D4": 42.7, "ωB97M(2)": 67.9}}, "starts_relaxed": {"by the learned potential": 74, "by DFT, until clearly higher": 4}, "in_PBE0-D3(BJ)": {"bonds_to_the_centre": [{"ligand": "Cl", "count": 2, "distances_Å": {"Mo–Cl": 2.39}, "bond_order": 0.62, "relaxed_force_constant_N_per_m": 160, "ligand's_intrinsic_charge_e": -0.59}, {"ligand": "NCMe", "count": 2, "distances_Å": {"Mo–N": 2.115}, "bond_order": 0.46, "relaxed_force_constant_N_per_m": 130, "ligand's_intrinsic_charge_e": 0.15}], "angles_degrees": {"Cl–Mo–Cl": [180], "Cl–Mo–N": [90], "N–Mo–N": [180]}, "centre's_charge_e": {"intrinsic": 0.88, "Bader": 1.4}, "centre's_intrinsic_spin_population": 3.7, "dipole_moment_D": 0.09, "highest_filled_level_eV": -4.98, "orbital_gap_eV": 3.37, "zero_point_energy_kJ_per_mol": 252.0, "entropy_at_298_K_J_per_mol_K": 514, "strongest_harmonic_infrared_bands_[cm⁻¹,km/mol]": [[103, 10], [350, 131], [973, 15], [1045, 14], [1456, 50]], "atoms_Å": "Mo 0.000 0.000 0.000; Cl -0.569 -0.061 -2.320; Cl 0.568 0.062 2.320; C 0.285 -4.693 0.032; C 0.196 -3.255 0.027; N 0.126 -2.111 0.022; H 0.595 -5.042 1.018; H -0.688 -5.123 -0.211; H 1.013 -5.020 -0.711; C -0.264 4.694 -0.084; C -0.185 3.255 -0.053; N -0.121 2.111 -0.029; H 0.059 5.104 0.873; H -1.293 5.001 -0.277; H 0.376 5.081 -0.877"}}, {"species": "HCl", "name": "hydrogen chloride", "formula": "HCl", "smiles": "Cl", "spin": "singlet"}], "run_times": ["search over shapes, conformers and spins, with the learned potential OrbMol-v2, 3 runs (2 to 17 atoms): 9 to 158 s each on 4 vCPUs (AMD EPYC).", "PBE0-D3(BJ) relaxations and vibrations, in the DFT code, 2 runs (15 to 17 atoms): 1,095 to 2,448 s each on 8 vCPUs (AMD EPYC).", "single points in four functionals, with PBE0's charges and bond orders, in the DFT code, 6 runs (15 to 17 atoms): 94 to 453 s each on 8 vCPUs (AMD EPYC).", "PBE0-D3(BJ) relaxations and vibrations, in the DFT code (2 atoms): 4 s on 4 vCPUs (AMD EPYC).", "single points in four functionals, with PBE0's charges and bond orders, in the DFT code (2 atoms): 8 s on 4 vCPUs (AMD EPYC).", "PBE0 single points without and with spin–orbit coupling, in the DFT code, 3 runs (15 to 17 atoms): 57 to 422 s each on 8 vCPUs (AMD EPYC, Intel Xeon).", "CCSD(T) in a triple-zeta basis, and MP2 in a quadruple-zeta one, in the DFT code, 2 runs (15 to 17 atoms): 46 to 71 s each on one H200.", "PBE0 single points without and with spin–orbit coupling, in the DFT code (2 atoms): 3 s on 4 vCPUs (AMD EPYC).", "CCSD(T) in a triple-zeta basis, and MP2 in a quadruple-zeta one, in the DFT code (2 atoms): 3 s on 4 vCPUs (AMD EPYC).", "search for the saddle point, with the learned potential OrbMol-v2 (17 atoms): 262 s on 4 vCPUs (AMD EPYC).", "PBE0-D3(BJ) saddle search and vibrations, in the DFT code (17 atoms): 2,495 s on 8 vCPUs (AMD EPYC).", "CCSD(T) in a triple-zeta basis, and MP2 in a quadruple-zeta one, in the DFT code (17 atoms): 160 s on one H100."]}